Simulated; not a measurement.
{"material": "amorphous Zr₀.₆Al₀.₄O₁.₈ on 4H-SiC", "family": "amorphous insulators on GaN and silicon carbide", "design": {"channel": "4H-SiC", "host": "Zr", "guest": "Al", "share": 0.4, "nitrogen": 0}, "what": "one periodic stack of amorphous Zr₀.₆Al₀.₄O₁.₈ and 4H-SiC(0001), with two interfaces", "formula": "Al14Zr21C120H24O75Si120", "method": "Quenched from the melt with the learned potential PET-MAD, and partly relaxed in r²SCAN with the channel's inner planes held. The barriers use this stack's line-up, HSE06 edges for the channel, and dielectric-dependent PBE0 edges for the vibrating glass. The channel is two mirrored halves, whose backs are capped with hydrogen and face each other across a gap.", "check_against_measurements": {"summary": "Barriers for holes were compared with 18 photoemission values from three groups, mostly of simple oxides on GaN. A change of insulator within one group's values was 0.63 eV off, against 1.03 eV for predicting no change, but among the metal oxides alone it was hardly better than predicting no change. Barriers for electrons failed the same check (1.6 eV off, no better than no change), and oxynitrides, the interface's own dipole and the other properties are unchecked.", "properties": {"barrier for holes": {"bar": "missed, with an error in a change of 0.63 eV, where 0.5 was allowed and predicting no change gives 1.03", "least_change_taken_as_resolved": "0.65 eV"}}, "failed": {"barrier for electrons": "an error in a change of 1.63 eV, against a bar of 0.50 and 1.60 for predicting no change"}}, "known_limit": "Against 12 measured cases on GaN and SiC, ten of this method's conduction edges were within about 0.8 eV, as often high as low. MgO's was about 3 eV too low, and that of an oxide of Al and Ti 1.5 eV too high. So a change in the barrier for electrons between insulators was no better than predicting none.", "caveats": ["By our own rule, a cell is partly crystallised if its cations' strongest Bragg peak is over half a perfect crystal's. Glassy ones have 0.15 to 0.4 of it, and some lie between.", "The hybrid's gaps of these glasses can miss those of real films by about 2 eV either way. Silica's is 9.9 eV against a measured 8.9 (Afanas'ev and Stesmans, 2000), and MgO's barriers on GaN are 2.3 eV for holes and 0.1 for electrons, against a measured 1.2 and 2.8 (Supardan and colleagues, 2019)."], "quench_ps": 13.8, "partly_crystallised": false, "strongest_bragg_peak_of_the_cations": 0.209, "barriers_ev": {"electrons": 0.452, "holes": 2.489}, "r2scan_gap_at_one_k_point_ev": 2.65, "largest_force_left_ev_angstrom": 0.057, "structure_from_learned_potential": {"lattice_angstrom": [[9.228, 5.328, 0.0], [-9.228, 5.328, 0.0], [0.0, 0.0, 44.172]], "sites_fractional": [["Si", 0.9988, 0.5104, 0.6221], ["Si", 0.1656, 0.8397, 0.621], ["Si", 0.9928, 0.0018, 0.6212], ["Si", 0.1675, 0.3379, 0.6202], ["Si", 0.3304, 0.6704, 0.6191], ["Si", 0.3356, 0.1728, 0.6222], ["Si", 0.5007, 0.5067, 0.6199], ["Si", 0.6591, 0.8376, 0.6194], ["Si", 0.4991, 0.0052, 0.6208], ["Si", 0.6653, 0.3365, 0.6217], ["Si", 0.8328, 0.6749, 0.6225], ["Si", 0.834, 0.1758, 0.6214], ["C", 0.164, 0.672, 0.6064], ["C", 0.3325, 0.0056, 0.6069], ["C", 0.1646, 0.1678, 0.6076], ["C", 0.3326, 0.5033, 0.6058], ["C", 0.4958, 0.8378, 0.6053], ["C", 0.5002, 0.3379, 0.6067], ["C", 0.6675, 0.6732, 0.6066], ["C", 0.8297, 0.0058, 0.6067], ["C", 0.6672, 0.1717, 0.6066], ["C", 0.8306, 0.5061, 0.6077], ["C", 0.9976, 0.838, 0.6069], ["C", 0.001, 0.3417, 0.6073], ["Si", 0.1658, 0.6674, 0.5636], ["Si", 0.3331, 0.0011, 0.5639], ["Si", 0.1664, 0.1663, 0.564], ["Si", 0.333, 0.5002, 0.5632], ["Si", 0.4993, 0.8343, 0.5631], ["Si", 0.5001, 0.3337, 0.5638], ["Si", 0.6673, 0.6676, 0.5636], ["Si", 0.8327, 0.0013, 0.5636], ["Si", 0.6669, 0.1675, 0.5638], ["Si", 0.8327, 0.5012, 0.5642], ["Si", 0.9993, 0.834, 0.5638], ["Si", 0.0001, 0.3351, 0.5639], ["C", 0.1667, 0.5, 0.5493], ["C", 0.3333, 0.8333, 0.5493], ["C", 0.1667, 1.0, 0.5493], ["C", 0.3333, 0.3333, 0.5493], ["C", 0.5, 0.6667, 0.5493], ["C", 0.5, 0.1667, 0.5493], ["C", 0.6667, 0.5, 0.5493], ["C", 0.8333, 0.8333, 0.5493], ["C", 0.6667, 1.0, 0.5493], ["C", 0.8333, 0.3333, 0.5493], ["C", 0.0, 0.6667, 0.5493], ["C", 0.0, 0.1667, 0.5493], ["Si", 0.1667, 0.5, 0.5064], ["Si", 0.3333, 0.8333, 0.5064], ["Si", 0.1667, 1.0, 0.5064], ["Si", 0.3333, 0.3333, 0.5064], ["Si", 0.5, 0.6667, 0.5064], ["Si", 0.5, 0.1667, 0.5064], ["Si", 0.6667, 0.5, 0.5064], ["Si", 0.8333, 0.8333, 0.5064], ["Si", 0.6667, 1.0, 0.5064], ["Si", 0.8333, 0.3333, 0.5064], ["Si", 0.0, 0.6667, 0.5064], ["Si", 0.0, 0.1667, 0.5064], ["C", 0.1667, 0.6667, 0.4921], ["C", 0.3333, 0.0, 0.4921], ["C", 0.1667, 0.1667, 0.4921], ["C", 0.3333, 0.5, 0.4921], ["C", 0.5, 0.8333, 0.4921], ["C", 0.5, 0.3333, 0.4921], ["C", 0.6667, 0.6667, 0.4921], ["C", 0.8333, 0.0, 0.4921], ["C", 0.6667, 0.1667, 0.4921], ["C", 0.8333, 0.5, 0.4921], ["C", 0.0, 0.8333, 0.4921], ["C", 0.0, 0.3333, 0.4921], ["Si", 0.1667, 0.6667, 0.4494], ["Si", 0.3333, 0.0, 0.4494], ["Si", 0.1667, 0.1667, 0.4494], ["Si", 0.3333, 0.5, 0.4494], ["Si", 0.5, 0.8333, 0.4494], ["Si", 0.5, 0.3333, 0.4494], ["Si", 0.6667, 0.6667, 0.4494], ["Si", 0.8333, 0.0, 0.4494], ["Si", 0.6667, 0.1667, 0.4494], ["Si", 0.8333, 0.5, 0.4494], ["Si", 0.0, 0.8333, 0.4494], ["Si", 0.0, 0.3333, 0.4494], ["C", 1.0, 0.5, 0.4353], ["C", 0.1667, 0.8333, 0.4353], ["C", 0.0, 0.0, 0.4353], ["C", 0.1667, 0.3333, 0.4353], ["C", 0.3333, 0.6667, 0.4353], ["C", 0.3333, 0.1667, 0.4353], ["C", 0.5, 0.5, 0.4353], ["C", 0.6667, 0.8333, 0.4353], ["C", 0.5, 1.0, 0.4353], ["C", 0.6667, 0.3333, 0.4353], ["C", 0.8333, 0.6667, 0.4353], ["C", 0.8333, 0.1667, 0.4353], ["Si", 1.0, 0.5, 0.3924], ["Si", 0.1667, 0.8333, 0.3924], ["Si", 0.0, 0.0, 0.3924], ["Si", 0.1667, 0.3333, 0.3924], ["Si", 0.3333, 0.6667, 0.3924], ["Si", 0.3333, 0.1667, 0.3924], ["Si", 0.5, 0.5, 0.3924], ["Si", 0.6667, 0.8333, 0.3924], ["Si", 0.5, 1.0, 0.3924], ["Si", 0.6667, 0.3333, 0.3924], ["Si", 0.8333, 0.6667, 0.3924], ["Si", 0.8333, 0.1667, 0.3924], ["C", 0.1667, 0.6667, 0.3781], ["C", 0.3333, 0.0, 0.3781], ["C", 0.1667, 0.1667, 0.3781], ["C", 0.3333, 0.5, 0.3781], ["C", 0.5, 0.8333, 0.3781], ["C", 0.5, 0.3333, 0.3781], ["C", 0.6667, 0.6667, 0.3781], ["C", 0.8333, 0.0, 0.3781], ["C", 0.6667, 0.1667, 0.3781], ["C", 0.8333, 0.5, 0.3781], ["C", 0.0, 0.8333, 0.3781], ["C", 0.0, 0.3333, 0.3781], ["H", 0.1667, 0.6667, 0.3539], ["H", 0.3333, 0.0, 0.3539], ["H", 0.1667, 0.1667, 0.3539], ["H", 0.3333, 0.5, 0.3539], ["H", 0.5, 0.8333, 0.3539], ["H", 0.5, 0.3333, 0.3539], ["H", 0.6667, 0.6667, 0.3539], ["H", 0.8333, 0.0, 0.3539], ["H", 0.6667, 0.1667, 0.3539], ["H", 0.8333, 0.5, 0.3539], ["H", 0.0, 0.8333, 0.3539], ["H", 0.0, 0.3333, 0.3539], ["Si", 0.9998, 0.4998, 0.9979], ["Si", 0.1703, 0.8367, 0.0003], ["Si", 0.9981, 0.9959, 0.9997], ["Si", 0.1713, 0.3332, 0.9982], ["Si", 0.337, 0.6696, 0.9983], ["Si", 0.3428, 0.167, 0.9988], ["Si", 0.5003, 0.4981, 0.9997], ["Si", 0.6646, 0.8319, 0.0008], ["Si", 0.5074, 0.0016, 0.0015], ["Si", 0.669, 0.3314, 0.9997], ["Si", 0.835, 0.665, 0.9991], ["Si", 0.8381, 0.1683, 0.9994], ["C", 0.1679, 0.6666, 0.0126], ["C", 0.339, 0.0013, 0.0142], ["C", 0.1696, 0.1634, 0.012], ["C", 0.3344, 0.5013, 0.0134], ["C", 0.5008, 0.8328, 0.015], ["C", 0.5035, 0.3331, 0.0143], ["C", 0.6681, 0.6661, 0.0133], ["C", 0.8347, 0.9995, 0.0141], ["C", 0.6725, 0.1685, 0.0147], ["C", 0.8339, 0.499, 0.0136], ["C", 0.0001, 0.8326, 0.0144], ["C", 0.0044, 0.3348, 0.0128], ["Si", 0.1667, 0.6661, 0.0562], ["Si", 0.3343, 0.0006, 0.057], ["Si", 0.1673, 0.166, 0.0562], ["Si", 0.3331, 0.5004, 0.0564], ["Si", 0.4997, 0.8329, 0.0573], ["Si", 0.5006, 0.3332, 0.0569], ["Si", 0.667, 0.6664, 0.0566], ["Si", 0.8338, 0.0, 0.057], ["Si", 0.668, 0.1673, 0.0572], ["Si", 0.8333, 0.4998, 0.0566], ["Si", 0.9997, 0.8333, 0.057], ["Si", 0.001, 0.334, 0.0562], ["C", 0.1667, 0.5, 0.0711], ["C", 0.3333, 0.8333, 0.0711], ["C", 0.1667, 1.0, 0.0711], ["C", 0.3333, 0.3333, 0.0711], ["C", 0.5, 0.6667, 0.0711], ["C", 0.5, 0.1667, 0.0711], ["C", 0.6667, 0.5, 0.0711], ["C", 0.8333, 0.8333, 0.0711], ["C", 0.6667, 1.0, 0.0711], ["C", 0.8333, 0.3333, 0.0711], ["C", 0.0, 0.6667, 0.0711], ["C", 0.0, 0.1667, 0.0711], ["Si", 0.1667, 0.5, 0.114], ["Si", 0.3333, 0.8333, 0.114], ["Si", 0.1667, 1.0, 0.114], ["Si", 0.3333, 0.3333, 0.114], ["Si", 0.5, 0.6667, 0.114], ["Si", 0.5, 0.1667, 0.114], ["Si", 0.6667, 0.5, 0.114], ["Si", 0.8333, 0.8333, 0.114], ["Si", 0.6667, 1.0, 0.114], ["Si", 0.8333, 0.3333, 0.114], ["Si", 0.0, 0.6667, 0.114], ["Si", 0.0, 0.1667, 0.114], ["C", 0.1667, 0.6667, 0.1283], ["C", 0.3333, 0.0, 0.1283], ["C", 0.1667, 0.1667, 0.1283], ["C", 0.3333, 0.5, 0.1283], ["C", 0.5, 0.8333, 0.1283], ["C", 0.5, 0.3333, 0.1283], ["C", 0.6667, 0.6667, 0.1283], ["C", 0.8333, 0.0, 0.1283], ["C", 0.6667, 0.1667, 0.1283], ["C", 0.8333, 0.5, 0.1283], ["C", 0.0, 0.8333, 0.1283], ["C", 0.0, 0.3333, 0.1283], ["Si", 0.1667, 0.6667, 0.171], ["Si", 0.3333, 0.0, 0.171], ["Si", 0.1667, 0.1667, 0.171], ["Si", 0.3333, 0.5, 0.171], ["Si", 0.5, 0.8333, 0.171], ["Si", 0.5, 0.3333, 0.171], ["Si", 0.6667, 0.6667, 0.171], ["Si", 0.8333, 0.0, 0.171], ["Si", 0.6667, 0.1667, 0.171], ["Si", 0.8333, 0.5, 0.171], ["Si", 0.0, 0.8333, 0.171], ["Si", 0.0, 0.3333, 0.171], ["C", 1.0, 0.5, 0.1851], ["C", 0.1667, 0.8333, 0.1851], ["C", 0.0, 0.0, 0.1851], ["C", 0.1667, 0.3333, 0.1851], ["C", 0.3333, 0.6667, 0.1851], ["C", 0.3333, 0.1667, 0.1851], ["C", 0.5, 0.5, 0.1851], ["C", 0.6667, 0.8333, 0.1851], ["C", 0.5, 1.0, 0.1851], ["C", 0.6667, 0.3333, 0.1851], ["C", 0.8333, 0.6667, 0.1851], ["C", 0.8333, 0.1667, 0.1851], ["Si", 1.0, 0.5, 0.228], ["Si", 0.1667, 0.8333, 0.228], ["Si", 0.0, 0.0, 0.228], ["Si", 0.1667, 0.3333, 0.228], ["Si", 0.3333, 0.6667, 0.228], ["Si", 0.3333, 0.1667, 0.228], ["Si", 0.5, 0.5, 0.228], ["Si", 0.6667, 0.8333, 0.228], ["Si", 0.5, 1.0, 0.228], ["Si", 0.6667, 0.3333, 0.228], ["Si", 0.8333, 0.6667, 0.228], ["Si", 0.8333, 0.1667, 0.228], ["C", 0.1667, 0.6667, 0.2423], ["C", 0.3333, 0.0, 0.2423], ["C", 0.1667, 0.1667, 0.2423], ["C", 0.3333, 0.5, 0.2423], ["C", 0.5, 0.8333, 0.2423], ["C", 0.5, 0.3333, 0.2423], ["C", 0.6667, 0.6667, 0.2423], ["C", 0.8333, 0.0, 0.2423], ["C", 0.6667, 0.1667, 0.2423], ["C", 0.8333, 0.5, 0.2423], ["C", 0.0, 0.8333, 0.2423], ["C", 0.0, 0.3333, 0.2423], ["H", 0.1667, 0.6667, 0.2665], ["H", 0.3333, 0.0, 0.2665], ["H", 0.1667, 0.1667, 0.2665], ["H", 0.3333, 0.5, 0.2665], ["H", 0.5, 0.8333, 0.2665], ["H", 0.5, 0.3333, 0.2665], ["H", 0.6667, 0.6667, 0.2665], ["H", 0.8333, 0.0, 0.2665], ["H", 0.6667, 0.1667, 0.2665], ["H", 0.8333, 0.5, 0.2665], ["H", 0.0, 0.8333, 0.2665], ["H", 0.0, 0.3333, 0.2665], ["Al", 0.8844, 0.9114, 0.7492], ["O", 0.8411, 0.6976, 0.6609], ["O", 0.9746, 0.3898, 0.8331], ["O", 0.1544, 0.839, 0.6579], ["O", 0.8423, 0.1567, 0.9624], ["Al", 0.2443, 0.3488, 0.7904], ["Zr", 0.2589, 0.9939, 0.8899], ["O", 0.9802, 0.4924, 0.9612], ["O", 0.5634, 0.733, 0.7864], ["O", 0.4509, 0.7171, 0.8936], ["O", 0.0578, 0.8332, 0.9087], ["O", 0.5448, 0.5748, 0.8514], ["Zr", 0.3444, 0.3447, 0.9337], ["O", 0.8055, 0.7517, 0.872], ["O", 0.1807, 0.6892, 0.7101], ["O", 0.8937, 0.5354, 0.7191], ["Zr", 0.0291, 0.7354, 0.693], ["O", 0.3329, 0.7828, 0.8186], ["O", 0.5196, 0.4879, 0.904], ["O", 0.8071, 0.4853, 0.8018], ["O", 0.4129, 0.0849, 0.8556], ["O", 0.1355, 0.9048, 0.7236], ["O", 0.6676, 0.3246, 0.6591], ["O", 0.1865, 0.3245, 0.9616], ["O", 0.2471, 0.4034, 0.898], ["Zr", 0.4076, 0.7515, 0.6954], ["O", 0.1629, 0.4542, 0.7808], ["O", 0.9454, 0.3711, 0.8984], ["O", 0.4963, 0.2462, 0.7962], ["O", 0.8865, 0.0051, 0.7136], ["O", 0.3553, 0.1906, 0.6595], ["Al", 0.41, 0.5428, 0.8825], ["Zr", 0.4562, 0.0335, 0.8104], ["Zr", 0.8361, 0.3625, 0.69], ["O", 0.364, 0.7269, 0.7477], ["Al", 0.9693, 0.7415, 0.8742], ["O", 0.6721, 0.2163, 0.7131], ["Zr", 0.4495, 0.6773, 0.8249], ["O", 0.6257, 0.4745, 0.7629], ["O", 0.895, 0.9568, 0.8241], ["Al", 0.5854, 0.2184, 0.8686], ["O", 0.5001, 0.0118, 0.6574], ["Al", 0.1991, 0.1016, 0.7391], ["O", 0.4192, 0.9355, 0.7108], ["O", 0.3732, 0.1777, 0.9612], ["Al", 0.8178, 0.9968, 0.9464], ["O", 0.8518, 0.673, 0.962], ["O", 0.0549, 0.0275, 0.7659], ["Al", 0.4732, 0.2995, 0.7519], ["Al", 0.565, 0.8463, 0.7557], ["Al", 0.5108, 0.1449, 0.941], ["O", 0.5223, 0.012, 0.9643], ["Zr", 0.8348, 0.4186, 0.9271], ["O", 0.8368, 0.7671, 0.7817], ["Zr", 0.7947, 0.9372, 0.8678], ["O", 0.9858, 0.5226, 0.6592], ["O", 0.4147, 0.4778, 0.8035], ["O", 0.6647, 0.3129, 0.962], ["O", 0.1059, 0.9245, 0.8547], ["Al", 0.8036, 0.3722, 0.8313], ["O", 0.1724, 0.3277, 0.6576], ["Zr", 0.4872, 0.1393, 0.6918], ["O", 0.6743, 0.1864, 0.8375], ["Zr", 0.8478, 0.6037, 0.7606], ["O", 0.7593, 0.957, 0.766], ["Zr", 0.0068, 0.1794, 0.6875], ["O", 0.662, 0.4062, 0.8536], ["O", 0.3578, 0.6941, 0.9614], ["O", 0.2577, 0.968, 0.7929], ["O", 0.0808, 0.6561, 0.7708], ["O", 0.6425, 0.8328, 0.6564], ["Zr", 0.1601, 0.5233, 0.7381], ["O", 0.7249, 0.9537, 0.9113], ["O", 0.8537, 0.198, 0.6592], ["O", 0.1638, 0.8545, 0.9642], ["O", 0.6006, 0.7991, 0.7166], ["O", 0.9685, 0.9702, 0.9601], ["O", 0.6375, 0.8739, 0.8354], ["O", 0.5073, 0.9716, 0.7725], ["Zr", 0.3609, 0.3781, 0.6875], ["O", 0.9661, 0.1282, 0.8739], ["Zr", 0.7729, 0.8262, 0.6876], ["O", 0.9635, 0.9958, 0.6586], ["Zr", 0.4898, 0.8356, 0.9303], ["O", 0.3297, 0.6709, 0.6556], ["O", 0.4911, 0.4851, 0.9634], ["Zr", 0.2875, 0.8766, 0.7489], ["O", 0.6621, 0.847, 0.9634], ["O", 0.004, 0.3432, 0.7129], ["O", 0.8539, 0.7544, 0.7237], ["O", 0.298, 0.2817, 0.7595], ["Al", 0.7437, 0.8636, 0.8004], ["Zr", 0.0996, 0.0158, 0.8136], ["O", 0.1718, 0.2204, 0.8196], ["Zr", 0.1211, 0.6031, 0.8168], ["O", 0.253, 0.5319, 0.8462], ["Al", 0.0056, 0.8227, 0.9466], ["O", 0.6239, 0.2423, 0.9076], ["O", 0.2967, 0.1715, 0.906], ["O", 0.4994, 0.5117, 0.6568], ["O", 0.8309, 0.5644, 0.8988], ["O", 0.4099, 0.9707, 0.915], ["O", 0.4951, 0.3396, 0.7113], ["Al", 0.6733, 0.5564, 0.8801], ["O", 0.3145, 0.5212, 0.7103], ["Zr", 0.5819, 0.4485, 0.81], ["Zr", 0.0688, 0.3399, 0.8702], ["O", 0.1816, 0.1895, 0.7067], ["O", 0.0204, 0.6528, 0.847], ["O", 0.3757, 0.1102, 0.7393]]}, "structure_after_r2scan": {"lattice_angstrom": [[9.228, 5.328, 0.0], [-9.228, 5.328, 0.0], [0.0, 0.0, 44.172]], "sites_fractional": [["Si", 0.9987, 0.5071, 0.622], ["Si", 0.1654, 0.8363, 0.6208], ["Si", 0.9922, 0.998, 0.6208], ["Si", 0.1668, 0.3339, 0.6203], ["Si", 0.33, 0.6675, 0.6191], ["Si", 0.3351, 0.1691, 0.6218], ["Si", 0.4999, 0.5035, 0.6202], ["Si", 0.6588, 0.8345, 0.6195], ["Si", 0.4988, 0.0023, 0.6202], ["Si", 0.6651, 0.3332, 0.6215], ["Si", 0.8327, 0.671, 0.622], ["Si", 0.8337, 0.172, 0.6211], ["C", 0.1638, 0.6691, 0.6063], ["C", 0.3319, 0.0024, 0.6067], ["C", 0.1642, 0.1648, 0.6074], ["C", 0.332, 0.5004, 0.606], ["C", 0.4958, 0.8349, 0.6053], ["C", 0.5001, 0.3356, 0.6068], ["C", 0.6668, 0.6701, 0.6068], ["C", 0.8291, 0.0026, 0.6066], ["C", 0.6672, 0.1691, 0.6064], ["C", 0.8306, 0.5029, 0.6076], ["C", 0.9977, 0.835, 0.6067], ["C", 0.001, 0.3389, 0.6075], ["Si", 0.1657, 0.6668, 0.5636], ["Si", 0.3328, 0.0004, 0.5638], ["Si", 0.1663, 0.1657, 0.564], ["Si", 0.3329, 0.4996, 0.5634], ["Si", 0.4993, 0.8338, 0.5631], ["Si", 0.5002, 0.3335, 0.5638], ["Si", 0.6671, 0.667, 0.5636], ["Si", 0.8324, 0.0007, 0.5636], ["Si", 0.667, 0.1671, 0.5636], ["Si", 0.8326, 0.5006, 0.5641], ["Si", 0.9995, 0.8334, 0.5637], ["Si", 0.0003, 0.3347, 0.564], ["C", 0.1667, 0.5, 0.5493], ["C", 0.3333, 0.8333, 0.5493], ["C", 0.1667, 1.0, 0.5493], ["C", 0.3333, 0.3333, 0.5493], ["C", 0.5, 0.6667, 0.5493], ["C", 0.5, 0.1667, 0.5493], ["C", 0.6667, 0.5, 0.5493], ["C", 0.8333, 0.8333, 0.5493], ["C", 0.6667, 1.0, 0.5493], ["C", 0.8333, 0.3333, 0.5493], ["C", 0.0, 0.6667, 0.5493], ["C", 0.0, 0.1667, 0.5493], ["Si", 0.1667, 0.5, 0.5064], ["Si", 0.3333, 0.8333, 0.5064], ["Si", 0.1667, 1.0, 0.5064], ["Si", 0.3333, 0.3333, 0.5064], ["Si", 0.5, 0.6667, 0.5064], ["Si", 0.5, 0.1667, 0.5064], ["Si", 0.6667, 0.5, 0.5064], ["Si", 0.8333, 0.8333, 0.5064], ["Si", 0.6667, 1.0, 0.5064], ["Si", 0.8333, 0.3333, 0.5064], ["Si", 0.0, 0.6667, 0.5064], ["Si", 0.0, 0.1667, 0.5064], ["C", 0.1667, 0.6667, 0.4921], ["C", 0.3333, 0.0, 0.4921], ["C", 0.1667, 0.1667, 0.4921], ["C", 0.3333, 0.5, 0.4921], ["C", 0.5, 0.8333, 0.4921], ["C", 0.5, 0.3333, 0.4921], ["C", 0.6667, 0.6667, 0.4921], ["C", 0.8333, 0.0, 0.4921], ["C", 0.6667, 0.1667, 0.4921], ["C", 0.8333, 0.5, 0.4921], ["C", 0.0, 0.8333, 0.4921], ["C", 0.0, 0.3333, 0.4921], ["Si", 0.1667, 0.6667, 0.4494], ["Si", 0.3333, 0.0, 0.4494], ["Si", 0.1667, 0.1667, 0.4494], ["Si", 0.3333, 0.5, 0.4494], ["Si", 0.5, 0.8333, 0.4494], ["Si", 0.5, 0.3333, 0.4494], ["Si", 0.6667, 0.6667, 0.4494], ["Si", 0.8333, 0.0, 0.4494], ["Si", 0.6667, 0.1667, 0.4494], ["Si", 0.8333, 0.5, 0.4494], ["Si", 0.0, 0.8333, 0.4494], ["Si", 0.0, 0.3333, 0.4494], ["C", 1.0, 0.5, 0.4353], ["C", 0.1667, 0.8333, 0.4353], ["C", 0.0, 0.0, 0.4353], ["C", 0.1667, 0.3333, 0.4353], ["C", 0.3333, 0.6667, 0.4353], ["C", 0.3333, 0.1667, 0.4353], ["C", 0.5, 0.5, 0.4353], ["C", 0.6667, 0.8333, 0.4353], ["C", 0.5, 1.0, 0.4353], ["C", 0.6667, 0.3333, 0.4353], ["C", 0.8333, 0.6667, 0.4353], ["C", 0.8333, 0.1667, 0.4353], ["Si", 1.0, 0.5, 0.3924], ["Si", 0.1667, 0.8333, 0.3924], ["Si", 0.0, 0.0, 0.3924], ["Si", 0.1667, 0.3333, 0.3924], ["Si", 0.3333, 0.6667, 0.3924], ["Si", 0.3333, 0.1667, 0.3924], ["Si", 0.5, 0.5, 0.3924], ["Si", 0.6667, 0.8333, 0.3924], ["Si", 0.5, 1.0, 0.3924], ["Si", 0.6667, 0.3333, 0.3924], ["Si", 0.8333, 0.6667, 0.3924], ["Si", 0.8333, 0.1667, 0.3924], ["C", 0.1667, 0.6667, 0.3781], ["C", 0.3333, 0.0, 0.3781], ["C", 0.1667, 0.1667, 0.3781], ["C", 0.3333, 0.5, 0.3781], ["C", 0.5, 0.8333, 0.3781], ["C", 0.5, 0.3333, 0.3781], ["C", 0.6667, 0.6667, 0.3781], ["C", 0.8333, 0.0, 0.3781], ["C", 0.6667, 0.1667, 0.3781], ["C", 0.8333, 0.5, 0.3781], ["C", 0.0, 0.8333, 0.3781], ["C", 0.0, 0.3333, 0.3781], ["H", 0.1667, 0.6667, 0.3539], ["H", 0.3333, 0.0, 0.3539], ["H", 0.1667, 0.1667, 0.3539], ["H", 0.3333, 0.5, 0.3539], ["H", 0.5, 0.8333, 0.3539], ["H", 0.5, 0.3333, 0.3539], ["H", 0.6667, 0.6667, 0.3539], ["H", 0.8333, 0.0, 0.3539], ["H", 0.6667, 0.1667, 0.3539], ["H", 0.8333, 0.5, 0.3539], ["H", 0.0, 0.8333, 0.3539], ["H", 0.0, 0.3333, 0.3539], ["Si", 0.9983, 0.4972, 0.998], ["Si", 0.1691, 0.8345, 0.0003], ["Si", 0.9974, 0.9942, 0.9998], ["Si", 0.1704, 0.3309, 0.9983], ["Si", 0.3358, 0.667, 0.9987], ["Si", 0.3411, 0.1644, 0.9993], ["Si", 0.4993, 0.4961, 0.9997], ["Si", 0.6636, 0.8298, 0.001], ["Si", 0.5056, 0.9988, 0.0015], ["Si", 0.6673, 0.3289, 0.9998], ["Si", 0.8337, 0.6631, 0.9992], ["Si", 0.8364, 0.1657, 0.9993], ["C", 0.1667, 0.6646, 0.0125], ["C", 0.3375, 0.9988, 0.0143], ["C", 0.1685, 0.1615, 0.0122], ["C", 0.3336, 0.4992, 0.0135], ["C", 0.4999, 0.8308, 0.015], ["C", 0.5024, 0.3314, 0.0143], ["C", 0.667, 0.6642, 0.0133], ["C", 0.8338, 0.9977, 0.014], ["C", 0.671, 0.1661, 0.0146], ["C", 0.8327, 0.4969, 0.0135], ["C", 0.9995, 0.831, 0.0144], ["C", 0.0032, 0.3325, 0.0127], ["Si", 0.1664, 0.6657, 0.0562], ["Si", 0.334, 0.0, 0.057], ["Si", 0.167, 0.1654, 0.0562], ["Si", 0.3329, 0.5, 0.0564], ["Si", 0.4996, 0.8326, 0.0573], ["Si", 0.5005, 0.3329, 0.0569], ["Si", 0.6666, 0.666, 0.0566], ["Si", 0.8336, 0.9997, 0.057], ["Si", 0.6678, 0.1669, 0.0571], ["Si", 0.8329, 0.4993, 0.0565], ["Si", 0.9995, 0.833, 0.057], ["Si", 0.0008, 0.3336, 0.0562], ["C", 0.1667, 0.5, 0.0711], ["C", 0.3333, 0.8333, 0.0711], ["C", 0.1667, 1.0, 0.0711], ["C", 0.3333, 0.3333, 0.0711], ["C", 0.5, 0.6667, 0.0711], ["C", 0.5, 0.1667, 0.0711], ["C", 0.6667, 0.5, 0.0711], ["C", 0.8333, 0.8333, 0.0711], ["C", 0.6667, 1.0, 0.0711], ["C", 0.8333, 0.3333, 0.0711], ["C", 0.0, 0.6667, 0.0711], ["C", 0.0, 0.1667, 0.0711], ["Si", 0.1667, 0.5, 0.114], ["Si", 0.3333, 0.8333, 0.114], ["Si", 0.1667, 1.0, 0.114], ["Si", 0.3333, 0.3333, 0.114], ["Si", 0.5, 0.6667, 0.114], ["Si", 0.5, 0.1667, 0.114], ["Si", 0.6667, 0.5, 0.114], ["Si", 0.8333, 0.8333, 0.114], ["Si", 0.6667, 1.0, 0.114], ["Si", 0.8333, 0.3333, 0.114], ["Si", 0.0, 0.6667, 0.114], ["Si", 0.0, 0.1667, 0.114], ["C", 0.1667, 0.6667, 0.1283], ["C", 0.3333, 0.0, 0.1283], ["C", 0.1667, 0.1667, 0.1283], ["C", 0.3333, 0.5, 0.1283], ["C", 0.5, 0.8333, 0.1283], ["C", 0.5, 0.3333, 0.1283], ["C", 0.6667, 0.6667, 0.1283], ["C", 0.8333, 0.0, 0.1283], ["C", 0.6667, 0.1667, 0.1283], ["C", 0.8333, 0.5, 0.1283], ["C", 0.0, 0.8333, 0.1283], ["C", 0.0, 0.3333, 0.1283], ["Si", 0.1667, 0.6667, 0.171], ["Si", 0.3333, 0.0, 0.171], ["Si", 0.1667, 0.1667, 0.171], ["Si", 0.3333, 0.5, 0.171], ["Si", 0.5, 0.8333, 0.171], ["Si", 0.5, 0.3333, 0.171], ["Si", 0.6667, 0.6667, 0.171], ["Si", 0.8333, 0.0, 0.171], ["Si", 0.6667, 0.1667, 0.171], ["Si", 0.8333, 0.5, 0.171], ["Si", 0.0, 0.8333, 0.171], ["Si", 0.0, 0.3333, 0.171], ["C", 1.0, 0.5, 0.1851], ["C", 0.1667, 0.8333, 0.1851], ["C", 0.0, 0.0, 0.1851], ["C", 0.1667, 0.3333, 0.1851], ["C", 0.3333, 0.6667, 0.1851], ["C", 0.3333, 0.1667, 0.1851], ["C", 0.5, 0.5, 0.1851], ["C", 0.6667, 0.8333, 0.1851], ["C", 0.5, 1.0, 0.1851], ["C", 0.6667, 0.3333, 0.1851], ["C", 0.8333, 0.6667, 0.1851], ["C", 0.8333, 0.1667, 0.1851], ["Si", 1.0, 0.5, 0.228], ["Si", 0.1667, 0.8333, 0.228], ["Si", 0.0, 0.0, 0.228], ["Si", 0.1667, 0.3333, 0.228], ["Si", 0.3333, 0.6667, 0.228], ["Si", 0.3333, 0.1667, 0.228], ["Si", 0.5, 0.5, 0.228], ["Si", 0.6667, 0.8333, 0.228], ["Si", 0.5, 1.0, 0.228], ["Si", 0.6667, 0.3333, 0.228], ["Si", 0.8333, 0.6667, 0.228], ["Si", 0.8333, 0.1667, 0.228], ["C", 0.1667, 0.6667, 0.2423], ["C", 0.3333, 0.0, 0.2423], ["C", 0.1667, 0.1667, 0.2423], ["C", 0.3333, 0.5, 0.2423], ["C", 0.5, 0.8333, 0.2423], ["C", 0.5, 0.3333, 0.2423], ["C", 0.6667, 0.6667, 0.2423], ["C", 0.8333, 0.0, 0.2423], ["C", 0.6667, 0.1667, 0.2423], ["C", 0.8333, 0.5, 0.2423], ["C", 0.0, 0.8333, 0.2423], ["C", 0.0, 0.3333, 0.2423], ["H", 0.1667, 0.6667, 0.2665], ["H", 0.3333, 0.0, 0.2665], ["H", 0.1667, 0.1667, 0.2665], ["H", 0.3333, 0.5, 0.2665], ["H", 0.5, 0.8333, 0.2665], ["H", 0.5, 0.3333, 0.2665], ["H", 0.6667, 0.6667, 0.2665], ["H", 0.8333, 0.0, 0.2665], ["H", 0.6667, 0.1667, 0.2665], ["H", 0.8333, 0.5, 0.2665], ["H", 0.0, 0.8333, 0.2665], ["H", 0.0, 0.3333, 0.2665], ["Al", 0.8817, 0.8947, 0.7487], ["O", 0.8409, 0.689, 0.6605], ["O", 0.9777, 0.3772, 0.8333], ["O", 0.1542, 0.8329, 0.6578], ["O", 0.839, 0.1528, 0.9622], ["Al", 0.2424, 0.3291, 0.79], ["Zr", 0.2555, 0.9828, 0.8901], ["O", 0.9778, 0.4876, 0.9611], ["O", 0.5616, 0.7096, 0.7855], ["O", 0.4498, 0.7027, 0.8951], ["O", 0.0529, 0.824, 0.9089], ["O", 0.5445, 0.56, 0.8512], ["Zr", 0.3435, 0.3367, 0.9347], ["O", 0.8015, 0.7386, 0.8721], ["O", 0.1791, 0.6742, 0.7107], ["O", 0.8902, 0.5215, 0.7187], ["Zr", 0.0293, 0.7209, 0.6921], ["O", 0.3276, 0.759, 0.8186], ["O", 0.5126, 0.4731, 0.9034], ["O", 0.8044, 0.4649, 0.8023], ["O", 0.4116, 0.066, 0.8556], ["O", 0.1365, 0.8904, 0.723], ["O", 0.6686, 0.3208, 0.6589], ["O", 0.1849, 0.3199, 0.9618], ["O", 0.2399, 0.3876, 0.8996], ["Zr", 0.4062, 0.7323, 0.6956], ["O", 0.1661, 0.4397, 0.7809], ["O", 0.9376, 0.3535, 0.8984], ["O", 0.4921, 0.223, 0.7963], ["O", 0.8835, 0.9905, 0.7133], ["O", 0.3539, 0.1831, 0.6592], ["Al", 0.3992, 0.5273, 0.882], ["Zr", 0.4475, 0.0099, 0.8106], ["Zr", 0.8335, 0.3509, 0.6892], ["O", 0.3622, 0.7099, 0.7477], ["Al", 0.9646, 0.727, 0.8748], ["O", 0.6708, 0.2022, 0.7123], ["Zr", 0.4462, 0.6536, 0.8238], ["O", 0.6246, 0.4525, 0.7633], ["O", 0.89, 0.9395, 0.824], ["Al", 0.5834, 0.1999, 0.8691], ["O", 0.5001, 0.0087, 0.6567], ["Al", 0.1963, 0.084, 0.7384], ["O", 0.4205, 0.9192, 0.7101], ["O", 0.3706, 0.1723, 0.9616], ["Al", 0.8162, 0.9931, 0.9463], ["O", 0.8497, 0.6709, 0.9622], ["O", 0.0526, 0.0106, 0.7651], ["Al", 0.471, 0.282, 0.7516], ["Al", 0.5622, 0.8261, 0.7557], ["Al", 0.5056, 0.1365, 0.9411], ["O", 0.5189, 0.0059, 0.9643], ["Zr", 0.8319, 0.406, 0.9277], ["O", 0.8366, 0.7497, 0.7816], ["Zr", 0.7884, 0.9226, 0.8675], ["O", 0.9861, 0.5181, 0.6594], ["O", 0.4124, 0.4538, 0.8037], ["O", 0.6613, 0.3075, 0.962], ["O", 0.1025, 0.9098, 0.8545], ["Al", 0.8034, 0.353, 0.8318], ["O", 0.1703, 0.3187, 0.6578], ["Zr", 0.4852, 0.1254, 0.6913], ["O", 0.6772, 0.1686, 0.8391], ["Zr", 0.8456, 0.5859, 0.7605], ["O", 0.7556, 0.937, 0.766], ["Zr", 0.0046, 0.1663, 0.6872], ["O", 0.6588, 0.3876, 0.8538], ["O", 0.355, 0.6881, 0.9617], ["O", 0.2521, 0.9446, 0.7925], ["O", 0.0722, 0.6333, 0.7712], ["O", 0.6421, 0.8271, 0.6567], ["Zr", 0.1564, 0.5053, 0.7382], ["O", 0.7251, 0.9461, 0.911], ["O", 0.853, 0.1908, 0.659], ["O", 0.1621, 0.8514, 0.9641], ["O", 0.5983, 0.7783, 0.7167], ["O", 0.9672, 0.9674, 0.9601], ["O", 0.6308, 0.8519, 0.8345], ["O", 0.5042, 0.9514, 0.7728], ["Zr", 0.3593, 0.3633, 0.687], ["O", 0.9639, 0.1119, 0.8733], ["Zr", 0.7712, 0.8126, 0.687], ["O", 0.9614, 0.9876, 0.6582], ["Zr", 0.4879, 0.8257, 0.9308], ["O", 0.3265, 0.6656, 0.6555], ["O", 0.4904, 0.4822, 0.9633], ["Zr", 0.2877, 0.8604, 0.7479], ["O", 0.6611, 0.844, 0.9635], ["O", 0.0003, 0.3295, 0.7128], ["O", 0.8534, 0.7406, 0.7234], ["O", 0.296, 0.2627, 0.7591], ["Al", 0.7398, 0.8428, 0.8002], ["Zr", 0.0935, 0.9957, 0.8132], ["O", 0.169, 0.1998, 0.8189], ["Zr", 0.1156, 0.5888, 0.8165], ["O", 0.2601, 0.5126, 0.8488], ["Al", 0.0035, 0.8187, 0.9469], ["O", 0.6207, 0.2283, 0.9081], ["O", 0.3034, 0.1642, 0.9059], ["O", 0.4974, 0.5058, 0.6573], ["O", 0.8272, 0.5508, 0.8985], ["O", 0.4047, 0.9576, 0.9148], ["O", 0.4926, 0.3252, 0.7112], ["Al", 0.6678, 0.5425, 0.8802], ["O", 0.31, 0.5041, 0.7101], ["Zr", 0.5796, 0.4246, 0.8106], ["Zr", 0.0658, 0.324, 0.8714], ["O", 0.1786, 0.1748, 0.7064], ["O", 0.0194, 0.6404, 0.8474], ["O", 0.3749, 0.0937, 0.7388]]}, "definitions": "The barrier for holes is the channel's valence edge less the insulator's, and that for electrons is the insulator's conduction edge less the channel's. By our own rule, the glass's valence edge passes over one filled level for every 20 anions, which in oxides usually puts it 0.2 to 0.7 eV under the highest, and with nitrogen can put it further. Its conduction edge passes over up to as many empty levels that are spread over fewer than ten atoms.", "run_times": ["r²SCAN and HSE06 on the channel's crystal (8 atoms): 8 s on 16 vCPUs (Intel Xeon).", "melt, quench and vibrations of the glass with PET-MAD, 6 runs (112 atoms): 2,454 to 3,212 s each on 4 vCPUs (AMD EPYC).", "r²SCAN relaxation of the glass in the DFT code, 6 runs (112 atoms): 98 to 473 s each on 16 vCPUs (AMD EPYC, Intel Xeon).", "levels of the glass in the DFT code, once with HSE06 and twice with dielectric-dependent PBE0, 6 runs (112 atoms): 279 to 484 s each on 16 vCPUs (AMD EPYC, Intel Xeon).", "melt and quench of the insulator on the channel with PET-MAD, 10 runs (278 atoms): 1,175 to 3,281 s each on 16 vCPUs (AMD EPYC, Intel Xeon).", "r²SCAN relaxation of the stack in the DFT code, 10 runs (374 atoms): 157 to 358 s each on 16 vCPUs (AMD EPYC, Intel Xeon)."]}